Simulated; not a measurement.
{"formula": "Sc4AlC2S", "space_group": "P-6m2", "property": "Bader charges", "method": {"name": "r²SCAN, with Bader's analysis of the density", "program": "our DFT code", "known_error": "In our tests on over 100 crystals, our DFT code's and VASP's mean charges of an element differed by 0.01 e in the median, and by about 0.3 e at most, in perchlorates, where our DFT code's match a calculation with all the electrons."}, "notes": ["Sites are numbered by element in the order of the structure's list, and are given only where an element's atoms differ by 0.05 e or more.", "A Bader charge is not an oxidation state: in a salt it's usually smaller, and in an alloy it also counts how the atoms share the space.", "Our own script averages the atoms' charges, and gives any maximum of the density on a bond between two like atoms of a non-metal or metalloid to those atoms.", "Electrons between the atoms, as in an electride, count as an atom's unless the density has a maximum there."], "values": {"mean_charges_e": {"Sc": 1.7, "Al": -1.04, "C": -2.2, "S": -1.38}, "charges_of_unlike_sites_e": {"Sc1": 1.76, "Sc2": 1.64}, "mean_basin_volumes_Å3": {"Sc": 10.5, "Al": 32.6, "C": 17.9, "S": 22.8}}, "structure": {"cell": {"a": 3.376, "c": 13.486}, "sites": [["Sc", "2g", 0, 0, 0.3684], ["Sc", "2h", "1/3", "2/3", 0.1864], ["Al", "1a", 0, 0, 0], ["C", "2i", "2/3", "1/3", 0.2763], ["S", "1d", "1/3", "2/3", 0.5]], "relaxed_in": "r²SCAN", "starting_structure": "a calculated one from the Open Quantum Materials Database"}, "ground_state": {"method": "r²SCAN", "program": "our DFT code", "energy_above_hull_meV_per_atom": 90, "magnetic_order": "none"}, "run_times": {"this_property": ["Our DFT code, r²SCAN single point with Bader charges (8 atoms, 900 k-points): 33 s on 4 vCPUs (Intel Xeon)."]}}